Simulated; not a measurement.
{"material": "amorphous SiO₂/largely crystalline HfO₂ with an oxide layer of 50% Ho and 50% Tl", "family": "dipole layers between amorphous silica and largely crystalline hafnia", "design": {"dopant": "Ho", "codopant": "Tl", "share": 50}, "added_cations_1e14_per_cm2": {"Ho": 3.63, "Tl": 3.63}, "method": "Learned potentials made this structure. NEP89 quenched the two films, and PET-MAD relaxed them, and then, with every mass set to 25 u, melted the middle of the stack at 5000 K, held it at 3200 K for 4.5 ps, cooled it to 1400 K in 9 ps and then to 100 K, and relaxed it. r²SCAN in our DFT code at 500 eV (PAW, Γ point, dipole correction) then relaxed it for up to 12 steps, towards 0.12 eV/Å. Atoms tagged 0 stayed where the potentials put them, and those tagged 2 moved as one body. The undoped stacks' and crystalline oxides' values were calculated beforehand in our DFT code, with the same PAW files. A threshold shift is the vacuum step of a blank, which is the same stack with a layer of HfO₂, less this stack's. The learned potential is poor for open 4f shells, so it melted Y in place of Ho, and only the DFT relaxation tells the two apart. There Ho is trivalent, with its 4f electrons held in the core, so their levels are left out of the gap.", "check_against_measurements": "This method missed its check: for six elements, differences between mean shifts were 0.32 V off, where 0.25 was allowed and predicting no change gives 0.44. That supports a large change's direction, and not its size. The other quantities are unchecked. No measured shift was compared for Ho. No measured shift was compared for Tl.", "limits": "There is no silicon channel, gate metal or fixed charge, and the layer was put at the interface by hand. The potentials have no explicit long-range electrostatics. PET-MAD's energies favour large dipoles more than r²SCAN's do, so it probably exaggerates differences between layers. The slab's free faces can set its gap. The melt's height is fixed by an assumed volume for each oxide, which the added thickness mostly repeats.", "note": "This is one small glass. Its step scatters from glass to glass by 0.6 to 1.2 V, depending on the layer, so only the mean of many is a prediction. A state's shares are as our DFT code divides it among the atoms, and another division would give other shares.", "caution": "Some of these results are doubtful; see the notes after them.", "zero_of_the_shifts": "The blank only adds HfO₂ to HfO₂, which should shift nothing, yet its vacuum step lies 0.26 ± 0.05 V from that of the stack with no layer, for an unknown cause. So the zero of these shifts is unsure by about that much, and those from the blank were mostly more negative than the measured ones.", "threshold_shift_of_all_cells_V": {"mean": -0.807, "standard_error": 0.076, "cells": 126, "mean_from_the_stack_with_no_layer": -0.536}, "r2SCAN": {"vacuum_step_hafnia_less_silica_eV": 0.015, "slab_gap_eV": 3.938, "highest_filled_state_shares": {"O": 0.55, "Si": 0.01, "Hf": 0.05, "Tl": 0.39, "Ho": 0.01}, "lowest_empty_state_shares": {"O": 0.4, "Si": 0.01, "Hf": 0.2, "Tl": 0.36, "Ho": 0.02}, "threshold_shift_V": -1.022, "largest_force_left_eV_per_angstrom": 0.254, "dopants": {"Ho": {"effective_coordination_number": 5.28, "oxygen_bond_angstrom": 2.23, "share_of_its_oxygens_on_Si": 0.47, "share_of_its_oxygens_on_Hf": 0.63}, "Tl": {"effective_coordination_number": 4.73, "oxygen_bond_angstrom": 2.696, "share_of_its_oxygens_on_Si": 0.26, "share_of_its_oxygens_on_Hf": 0.79}}, "Si_O_Si_bridges": 43, "oxygens_on_one_Si": 9, "O_O_bonds": 0}, "structure_from_the_learned_potentials": {"cell_angstrom": [10.5, 10.5, 29.0], "elements": "O Si O Si O O O O O O Si O Si O O O O Si O Si O O O Si O O Si O O O O Si Si Si O O Si O Si O O O O O O O Si Si Si O Si O Si Si O Si O O O O Si O Si Si O O O O O O Si O O Hf O O Hf Hf Hf Hf O Hf O O Hf O Hf Hf Hf Hf O Hf O O O Hf O O Hf Hf O O O O O O O O O O O Hf Hf O O O O O Hf O Hf Hf O Hf Hf O O O Hf O O O O O O O Hf O O O O O O O Tl Tl O O Ho O Ho O Tl O O Ho O Ho Tl O", "tags": "0111001110100100101001000110011000001110001100011101000001111011111110112112122221121222211112211221122221221212112122212112111222211211111212111111111111111111", "positions_angstrom": [[3.092, 1.121, 7.655], [1.058, 9.056, 10.614], [5.357, 5.913, 9.813], [6.368, 9.36, 11.142], [2.183, 6.984, 5.864], [3.866, 6.94, 7.905], [1.702, 2.214, 9.686], [10.174, 8.553, 9.747], [4.05, 4.188, 14.017], [9.058, 6.115, 8.573], [6.286, 1.755, 11.456], [5.565, 9.463, 7.497], [1.804, 0.98, 8.621], [10.409, 6.136, 10.626], [3.583, 2.873, 5.841], [0.832, 9.074, 6.502], [9.494, 0.012, 13.457], [8.568, 6.41, 7.063], [1.782, 10.17, 9.645], [7.041, 9.083, 8.058], [3.903, 4.361, 8.138], [1.629, 6.159, 12.743], [1.005, 6.893, 8.176], [4.42, 4.039, 6.624], [9.868, 6.897, 6.173], [5.464, 8.028, 11.402], [7.877, 0.196, 13.355], [9.535, 0.22, 5.494], [8.294, 2.97, 8.124], [0.741, 3.943, 11.532], [5.554, 0.293, 11.187], [8.001, 0.454, 6.027], [0.483, 0.132, 6.229], [3.167, 1.306, 6.05], [6.786, 10.088, 5.289], [8.024, 4.979, 6.44], [5.402, 4.119, 13.198], [7.665, 6.645, 10.995], [8.867, 5.565, 11.25], [7.524, 7.674, 7.305], [7.779, 2.079, 5.848], [0.487, 0.898, 7.676], [7.041, 9.114, 9.677], [9.03, 5.442, 12.826], [7.997, 10.326, 7.556], [5.934, 3.531, 6.831], [3.774, 6.914, 6.26], [8.373, 2.837, 9.718], [0.645, 2.483, 10.907], [1.974, 7.698, 10.54], [7.532, 3.424, 6.772], [5.743, 5.602, 12.462], [3.947, 5.738, 9.011], [5.308, 9.598, 5.9], [4.627, 8.132, 5.548], [0.841, 7.464, 6.652], [4.285, 0.281, 5.482], [6.946, 2.153, 10.05], [7.347, 9.446, 12.442], [0.873, 9.286, 12.177], [0.104, 1.238, 13.627], [4.343, 5.45, 5.796], [10.269, 7.028, 9.219], [6.035, 6.514, 11.146], [8.398, 4.256, 10.486], [6.733, 4.007, 14.132], [5.334, 2.911, 12.06], [2.802, 5.461, 10.181], [0.904, 1.499, 12.213], [1.712, 0.873, 5.418], [1.739, 6.215, 11.17], [9.683, 2.068, 10.258], [3.853, 3.089, 21.704], [7.771, 6.0, 14.565], [4.048, 1.417, 15.383], [9.054, 8.336, 23.659], [1.162, 8.102, 17.516], [10.35, 3.085, 23.287], [2.439, 8.337, 22.186], [5.102, 3.085, 23.288], [6.574, 10.085, 21.896], [3.05, 0.175, 16.465], [4.374, 10.37, 17.998], [9.103, 6.584, 21.701], [8.863, 10.096, 19.569], [9.053, 1.338, 23.658], [10.35, 6.584, 23.286], [10.352, 10.084, 23.288], [7.687, 1.335, 22.183], [0.003, 5.225, 16.913], [8.512, 10.482, 17.704], [1.945, 3.105, 19.003], [10.296, 8.643, 19.164], [9.102, 10.084, 21.701], [3.804, 8.338, 23.662], [6.907, 5.382, 18.01], [0.637, 6.385, 18.564], [3.804, 4.842, 23.663], [2.438, 4.838, 22.187], [3.464, 6.336, 19.365], [3.34, 4.003, 17.922], [0.995, 4.835, 23.709], [3.804, 1.338, 23.661], [9.054, 4.837, 23.659], [1.325, 6.587, 21.898], [8.689, 6.315, 17.811], [9.104, 3.085, 21.7], [6.247, 8.334, 23.707], [7.267, 3.438, 17.706], [6.576, 3.085, 21.898], [9.766, 2.562, 14.012], [5.102, 10.084, 23.288], [10.5, 0.734, 17.229], [7.925, 8.286, 20.036], [6.246, 1.335, 23.709], [0.126, 3.898, 18.659], [1.325, 3.085, 21.899], [1.325, 10.087, 21.899], [7.688, 4.835, 22.183], [9.448, 2.406, 16.974], [2.437, 1.336, 22.187], [9.404, 6.856, 19.613], [0.597, 6.885, 15.94], [7.687, 8.336, 22.184], [3.22, 10.094, 19.528], [2.427, 4.793, 20.122], [1.78, 10.012, 18.124], [3.853, 10.086, 21.703], [5.101, 6.584, 23.287], [6.574, 6.585, 21.896], [3.854, 6.588, 21.703], [8.661, 7.702, 14.515], [10.265, 1.223, 19.21], [0.996, 8.336, 23.711], [8.105, 4.814, 19.865], [2.586, 1.431, 20.044], [8.84, 2.889, 19.068], [2.776, 8.216, 20.067], [9.087, 4.836, 15.451], [0.996, 1.334, 23.711], [10.442, 9.39, 16.4], [6.246, 4.834, 23.709], [3.017, 7.192, 17.649], [1.078, 0.722, 14.795], [3.892, 6.986, 15.311], [5.287, 2.505, 19.513], [6.531, 5.991, 16.14], [2.491, 9.007, 15.568], [7.945, 2.656, 15.453], [1.264, 4.281, 15.67], [3.213, 3.35, 15.857], [7.519, 1.523, 12.474], [3.203, 0.058, 12.972], [7.783, 1.387, 20.046], [1.889, 1.851, 17.215], [0.24, 8.632, 14.399], [7.353, 0.552, 14.826], [0.38, 4.525, 13.664], [6.957, 9.148, 16.427], [5.352, 5.932, 19.07]]}, "structure_after_r2SCAN": {"cell_angstrom": [10.5, 10.5, 29.0], "elements": "O Si O Si O O O O O O Si O Si O O O O Si O Si O O O Si O O Si O O O O Si Si Si O O Si O Si O O O O O O O Si Si Si O Si O Si Si O Si O O O O Si O Si Si O O O O O O Si O O Hf O O Hf Hf Hf Hf O Hf O O Hf O Hf Hf Hf Hf O Hf O O O Hf O O Hf Hf O O O O O O O O O O O Hf Hf O O O O O Hf O Hf Hf O Hf Hf O O O Hf O O O O O O O Hf O O O O O O O Tl Tl O O Ho O Ho O Tl O O Ho O Ho Tl O", "tags": "0111001110100100101001000110011000001110001100011101000001111011111110112112122221121222211112211221122221221212112122212112111222211211111212111111111111111111", "positions_angstrom": [[3.092, 1.121, 7.655], [1.092, 9.025, 10.543], [5.405, 5.916, 9.726], [6.493, 9.238, 11.166], [2.183, 6.984, 5.864], [3.866, 6.94, 7.905], [1.783, 2.24, 9.626], [10.176, 8.54, 9.729], [4.229, 4.2, 13.925], [9.058, 6.115, 8.573], [6.434, 1.6, 11.493], [5.565, 9.463, 7.497], [1.804, 0.98, 8.621], [10.459, 6.085, 10.572], [3.583, 2.873, 5.841], [0.832, 9.074, 6.502], [9.704, -0.126, 13.438], [8.568, 6.41, 7.063], [1.793, 10.158, 9.603], [7.041, 9.083, 8.058], [3.903, 4.361, 8.138], [1.559, 6.257, 12.697], [1.005, 6.893, 8.176], [4.42, 4.039, 6.624], [9.868, 6.897, 6.173], [5.577, 7.92, 11.427], [8.08, 0.022, 13.348], [9.535, 0.22, 5.494], [8.294, 2.97, 8.124], [0.876, 3.924, 11.483], [5.68, 0.158, 11.246], [8.001, 0.454, 6.027], [0.483, 0.132, 6.229], [3.167, 1.306, 6.05], [6.786, 10.088, 5.289], [8.024, 4.979, 6.44], [5.589, 4.018, 13.135], [7.766, 6.592, 10.922], [8.931, 5.491, 11.218], [7.524, 7.674, 7.305], [7.779, 2.079, 5.848], [0.487, 0.898, 7.676], [7.092, 9.045, 9.663], [9.172, 5.356, 12.771], [7.997, 10.326, 7.556], [5.934, 3.531, 6.831], [3.774, 6.914, 6.26], [8.434, 2.77, 9.706], [0.748, 2.465, 10.86], [1.997, 7.666, 10.435], [7.532, 3.424, 6.772], [5.906, 5.404, 12.284], [3.947, 5.738, 9.011], [5.308, 9.598, 5.9], [4.627, 8.132, 5.548], [0.841, 7.464, 6.652], [4.285, 0.281, 5.482], [7.072, 1.995, 10.072], [7.554, 9.296, 12.397], [0.929, 9.181, 12.108], [0.263, 1.148, 13.494], [4.343, 5.45, 5.796], [10.266, 7.02, 9.205], [6.138, 6.424, 11.071], [8.426, 4.187, 10.476], [6.913, 3.925, 14.092], [5.488, 2.752, 12.085], [2.848, 5.443, 10.202], [1.044, 1.398, 12.071], [1.712, 0.873, 5.418], [1.737, 6.207, 11.121], [9.791, 2.061, 10.2], [4.498, 2.564, 21.411], [8.003, 5.77, 14.599], [4.606, 1.3, 15.195], [9.699, 7.81, 23.366], [1.882, 7.765, 17.029], [10.996, 2.559, 22.994], [3.084, 7.812, 21.893], [5.748, 2.56, 22.995], [7.219, 9.56, 21.603], [3.901, -0.056, 16.38], [5.121, 10.0, 17.92], [9.748, 6.059, 21.408], [9.702, 9.695, 19.269], [9.698, 0.812, 23.365], [10.996, 6.059, 22.993], [10.997, 9.559, 22.994], [8.333, 0.81, 21.89], [0.476, 4.878, 16.737], [9.333, 9.979, 17.4], [2.296, 2.587, 18.824], [11.11, 8.249, 18.828], [9.748, 9.558, 21.408], [4.45, 7.812, 23.369], [7.463, 4.996, 18.051], [1.459, 6.014, 18.192], [4.449, 4.316, 23.37], [3.083, 4.313, 21.894], [3.794, 5.714, 18.795], [3.507, 3.845, 17.626], [1.64, 4.31, 23.416], [4.449, 0.813, 23.368], [9.699, 4.311, 23.366], [1.971, 6.062, 21.605], [9.358, 5.874, 17.787], [9.749, 2.56, 21.407], [6.892, 7.809, 23.414], [7.738, 3.123, 17.434], [7.221, 2.559, 21.605], [9.882, 2.47, 13.77], [5.747, 9.559, 22.995], [11.134, 0.425, 16.722], [8.734, 7.857, 19.732], [6.892, 0.809, 23.416], [0.55, 3.566, 18.435], [1.97, 2.56, 21.606], [1.97, 9.562, 21.606], [8.334, 4.31, 21.89], [9.852, 1.978, 16.681], [3.083, 0.811, 21.894], [10.266, 6.526, 19.402], [1.006, 6.505, 15.578], [8.333, 7.81, 21.891], [3.826, 9.557, 19.305], [2.894, 4.233, 19.878], [2.496, 9.612, 17.78], [4.498, 9.561, 21.41], [5.747, 6.059, 22.994], [7.219, 6.059, 21.603], [4.499, 6.063, 21.41], [8.81, 7.527, 14.432], [10.993, 0.946, 18.85], [1.641, 7.81, 23.418], [8.534, 4.188, 19.684], [3.189, 0.924, 19.764], [9.337, 2.426, 18.76], [3.36, 7.658, 19.707], [9.422, 4.616, 15.328], [1.641, 0.809, 23.418], [11.192, 9.06, 15.908], [6.892, 4.309, 23.416], [3.681, 6.795, 17.077], [1.297, 0.849, 14.684], [4.768, 7.004, 14.912], [5.767, 2.205, 19.288], [7.017, 5.818, 16.278], [3.336, 8.924, 15.306], [8.225, 2.452, 15.317], [1.509, 3.816, 15.408], [3.49, 3.091, 15.631], [7.676, 1.363, 12.498], [3.369, -0.198, 13.034], [8.446, 0.852, 19.726], [2.506, 1.493, 17.007], [0.322, 8.12, 14.034], [7.589, 0.342, 14.831], [0.536, 4.428, 13.599], [7.449, 8.85, 16.456], [5.708, 5.319, 18.831]]}, "notes_on_the_results": {"known_limit": "Where our DFT code holds a lanthanide's 4f shell in the core, it uses pslibrary's PAW files with an added f projector. That projector was set by agreement with VASP, so a repeat in VASP isn't wholly independent. "}, "run_times": ["melt and quench of 2 cells with the learned potential PET-MAD, 64 runs (160 atoms): 2,707 to 10,926 s each on 4 vCPUs (AMD EPYC, Intel Xeon).", "r²SCAN relaxation in our DFT code, 126 runs (160 atoms): 123 to 1,698 s each on 16 vCPUs (AMD EPYC, Intel Xeon).", "HSE06 single point in our DFT code, 4 runs (160 atoms): 469 to 783 s each on 16 vCPUs (AMD EPYC, Intel Xeon)."]}